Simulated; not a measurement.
{"subject": "A step of wet etching: the Si–O bond of Si(OH)₂–O in the ring Si(OH)₂O(SiH₂O)₂, attacked in water by H₃O⁺ (hydrolysis), with 3 further water molecules", "context": "The cluster is a free molecule that stands for one site of strained SiO₂, with no lattice to hold it. The etchant is met in acid baths. Clusters and etchants are crossed systematically, so this needn't be a workable etch, and one step's rate isn't a film's etch rate.", "cluster_smiles": "O[Si:1]1(O)O[SiH2]O[SiH2][O:2]1", "etchant_smiles": "[OH3+:3]", "numbered_atoms": "1 is the centre, 2 leaves it, and 3 or an atom like it attacks. Protons on N, O, S and halogens are free to move, so the names are of the starting forms.", "total_charge": 1, "method": {"search": "A learned potential (OrbMol-v2), with a correction for the solvent that we fitted to DFT, searched at random for the complexes, intermediates and saddles, with protons passing directly or by way of the other molecules. It kept only paths on which the named etchant breaks the named bond, though a water may bind the centre too, and which leave the cluster's other bonds whole. So an attack by another of the molecules, on another bond or on a capping group may be faster. Most of that search ran on a quicker network that we taught to copy the potential, which then refined the lowest. All structures are closed shells, so no path by way of radicals, or of the solid's own electrons and holes, was searched.", "structures_and_vibrations": "B3LYP-D4 in PySCF, in a C-PCM continuum of water with SMD's radii (but at least 2 Å for metals), then converged the lowest candidates, followed each saddle downhill to both its ends by relaxations in short steps, and gave the vibrations, by differences of its forces. Its basis is def2-SVP on H to F, and def2-TZVP on heavier atoms without the main groups' f functions, with diffuse functions on N, chalcogens and halogens. Every structure, vibration and energy here is from DFT or beyond. ", "energies": "Final energies are single points by PySCF, in the def2-TZVPD basis with density fitting, in SMD's continuum of water at 25 °C, with SMD18's radii for Br and I and at least 2 Å for each metal. Elements past Kr have def2's scalar-relativistic core potentials, and there is no other relativity, no spin–orbit coupling and no counterpoise correction. The second continuum is C-PCM, with 1.2 times the van der Waals radii (1.32 Å for H, and at least 2.4 Å for metals) and no surface tensions. The values in a vacuum are on the same structures. There most ions with two or more negative charges don't bind their last electrons, which only the basis holds in. CCSD(T) is a composite estimate of its basis limit in a vacuum, with ωB97M-V's solvation energy added: Hartree–Fock in quadruple zeta, MP2's correlation extrapolated from triple and quadruple zeta (both by PySCF), and Psi4's DLPNO-CCSD(T) less its local MP2 in triple zeta, with its normal cut-offs, but for a tight one on pairs and looser ones on triples. The bases are jun-cc-pV(n+d)Z for H, B to F and Al to Cl, cc-pwCVnZ for the d block, and aug-cc-pwCVnZ less its highest diffuse shell for the heavier p block, with core potentials from Cu on. The d block's outer cores and the heavier p block's d shells are correlated, and other cores are frozen. On 14 small reactions of ours, the local approximation was 0.014 eV (0.6% of their mean size) from canonical CCSD(T) on average, and at most 0.04 eV (3%), and bound every complex a little too weakly.", "charges_and_bond_orders": "Charges, Wiberg's bond orders (both in intrinsic atomic orbitals) and frontier levels are ωB97M-V's in SMD. Atoms are numbered by their lines in that point's own structure, and angles are in degrees.", "free_energies": "A free energy adds to each method's energy the zero-point and thermal terms of a rigid rotor and harmonic oscillator, with Grimme's free-rotor entropy for soft modes, at 1 mol/L. Each state is the lowest arrangement that was found for it, with no symmetry number or entropy of conformers, so values are for one bond. Changes of conformer and of hydrogen bonds, the moves of protons away from an intermediate's centre or within the reactants' and products' complexes, and a metal's uptake of water are all taken to be fast.", "barriers_and_rates": "The barrier is the largest rise in free energy along the path, from the separate reactants, their complex, or any intermediate that is reached before that rise's top. B3LYP-D4, with estimated thermal terms, judges which minima off the path are so reached. But where such a minimum seemed deep enough to raise the barrier, and its way in lay within about 30 kJ/mol of that top, ωB97M-V at 25 °C settles it for all methods. Every method's barrier is along the path that is lowest by ωB97M-V, which needn't be its own lowest. Rates are Eyring's, with no tunnelling or recrossing. The continuum is that of pure water at 25 °C at every temperature, which is a rough stand-in for a hot or concentrated bath, and its own entropy is counted in the energy. Bringing molecules together costs a gas's entropy here, so a barrier from the separate reactants probably grows too fast with temperature, by roughly 15 kJ/mol in 100 K, and these rates give no reliable activation energy."}, "known_errors": "These calculations missed their check against measurements, in every method. On 31 measured rates of molecules in water, ωB97M-V's barriers are 13 kJ/mol (17%) off on average, which is over a hundredfold in rate. It orders 49 of 53 clearly different pairs of molecules' rates rightly, but its differences are about as far off as the measured ones are large. Against 19 etch rates of Si, Ge and their compounds, each taken as one site's barrier, it's 27 kJ/mol (30%) off, and orders only 16 of 21 clear pairs rightly, so it doesn't predict selectivities. Its 22 activation energies are 30 kJ/mol (51%) too low on average. No molecule tested an oxidation, fluoride's attack on Si, or any bond of Si or Ge but Si–O, and nothing tested HfO₂, ZrO₂, a low-k film or any III–V compound but AlN. For Si–O bonds, ωB97M-V's barriers are 13 kJ/mol (19%) too high on average for four methylsiloxanes with H₃O⁺ and OH⁻, but 30 (30%) too low against six etch rates of silica. H₃O⁺ has to stay beside the bond, and one of its own few waters attacks, so its barrier is probably higher than in a bath. Water's own path also runs in such a bath, so a barrier above water's doesn't mean that this etchant slows the step. In our own tests, three new searches in place of the one, with an earlier and less thorough way of following them up, moved 102 barriers by 4 kJ/mol (6%) on average, 13 of them by over 10, and by at most 26. Converging and vibrating the structures again in a triple-zeta basis on every atom moved 21 smaller cases' barriers by 1.2 kJ/mol (1.4%) on average, and by at most 4. The forces leave out the grid's response. Adding it, on a finer grid, moved 34 structures' free energies by 0.3 kJ/mol on average (0.4% of a typical barrier), and by at most 3.", "separate_reactants": {"about": "The zero of every level is the cluster alone at 1 mol/L, and the etchant together with its waters at 1 mol/L, each in the continuum.", "cluster": {"centre": "Si2", "centre's_charge": 1.96, "centre's_neighbours": [{"atoms": "Si2–O8", "group": "O(Si), which leaves", "length_ang": 1.639, "bond_order": 0.71, "charge": -1.02, "hydrogen_bonds_accepted": 0}, {"atoms": "Si2–O1", "group": "OH", "length_ang": 1.625, "bond_order": 0.77, "charge": -0.91, "hydrogen_bonds_accepted": 0, "angle_from_the_leaving_atom": 112}, {"atoms": "Si2–O3", "group": "OH", "length_ang": 1.625, "bond_order": 0.77, "charge": -0.91, "hydrogen_bonds_accepted": 0, "angle_from_the_leaving_atom": 112}, {"atoms": "Si2–O4", "group": "O(Si)", "length_ang": 1.639, "bond_order": 0.71, "charge": -1.02, "hydrogen_bonds_accepted": 0, "angle_from_the_leaving_atom": 106}], "highest_filled_eV": -10.869, "lowest_empty_eV": 0.649}, "etchant_with_its_waters": {"molecules": "H₃O⁺ + 3 H₂O", "highest_filled_eV": -12.24, "imaginary_modes_counted_as_real_per_cm": ["30i"]}}, "mechanism": "associative: the centre takes a new group, and the bond breaks afterwards", "lowest_path_found": [{"point": "the reactants' complex", "molecules": "Si₃H₆O₅ + H₃O⁺ + 3 H₂O", "energy_without_thermal_terms_by_ωB97M-V_kJ_per_mol": -35.4, "centre": "Si2", "centre's_charge": 1.95, "centre's_neighbours": [{"atoms": "Si2–O8", "group": "O(Si), which leaves", "length_ang": 1.651, "bond_order": 0.68, "charge": -1.01, "hydrogen_bonds_accepted": 1}, {"atoms": "Si2–O1", "group": "OH", "length_ang": 1.609, "bond_order": 0.81, "charge": -0.92, "hydrogen_bonds_accepted": 0, "angle_from_the_leaving_atom": 113}, {"atoms": "Si2–O3", "group": "OH", "length_ang": 1.636, "bond_order": 0.73, "charge": -0.88, "hydrogen_bonds_accepted": 1, "angle_from_the_leaving_atom": 110}, {"atoms": "Si2–O4", "group": "O(Si)", "length_ang": 1.632, "bond_order": 0.72, "charge": -1.02, "hydrogen_bonds_accepted": 0, "angle_from_the_leaving_atom": 106}], "imaginary_modes_counted_as_real_per_cm": ["17i"]}, {"point": "saddle 1", "what": "Between the two ends of its descents, Si2–O10 forms.", "unstable_mode_per_cm": "120i", "that_mode_mostly_changes": ["Si2–O10"], "free_energy_at_25_C_kJ_per_mol": {"ωB97M-V": 69.5, "PBE0-D3(BJ)": 71.5, "r²SCAN-D4": 69.1, "LC-ωPBE-D3(BJ)": 73.2, "ωB97M-V in C-PCM": 74.8}, "energy_without_thermal_terms_by_ωB97M-V_kJ_per_mol": -1.3, "note": "By ωB97M-V, with the thermal terms, it lies under a neighbouring minimum, and so is no barrier from that side.", "centre": "Si2", "centre's_charge": 1.91, "centre's_neighbours": [{"atoms": "Si2–O8", "group": "O(Si), which leaves", "length_ang": 1.639, "bond_order": 0.71, "charge": -1.01, "hydrogen_bonds_accepted": 0}, {"atoms": "Si2–O1", "group": "OH", "length_ang": 1.638, "bond_order": 0.76, "charge": -0.9, "hydrogen_bonds_accepted": 0, "angle_from_the_leaving_atom": 118}, {"atoms": "Si2–O3", "group": "OH", "length_ang": 1.669, "bond_order": 0.68, "charge": -0.85, "hydrogen_bonds_accepted": 1, "angle_from_the_leaving_atom": 113}, {"atoms": "Si2–O4", "group": "O(Si)", "length_ang": 1.676, "bond_order": 0.66, "charge": -1.03, "hydrogen_bonds_accepted": 0, "angle_from_the_leaving_atom": 102}, {"atoms": "Si2–O10", "group": "OH₂", "length_ang": 2.32, "bond_order": 0.19, "charge": -0.73, "hydrogen_bonds_accepted": 0, "angle_from_the_leaving_atom": 78}]}, {"point": "intermediate 1", "what": "an adduct", "molecules": "Si₃H₈O₆ + H₃O⁺ + 2 H₂O", "free_energy_at_25_C_kJ_per_mol": {"ωB97M-V": 70.7, "PBE0-D3(BJ)": 70.9, "r²SCAN-D4": 68.6, "LC-ωPBE-D3(BJ)": 72.2, "ωB97M-V in C-PCM": 78.2}, "energy_without_thermal_terms_by_ωB97M-V_kJ_per_mol": -5.8, "centre": "Si2", "centre's_charge": 1.89, "centre's_neighbours": [{"atoms": "Si2–O8", "group": "O(Si), which leaves", "length_ang": 1.653, "bond_order": 0.69, "charge": -1.02, "hydrogen_bonds_accepted": 0}, {"atoms": "Si2–O1", "group": "OH", "length_ang": 1.652, "bond_order": 0.74, "charge": -0.91, "hydrogen_bonds_accepted": 0, "angle_from_the_leaving_atom": 121}, {"atoms": "Si2–O3", "group": "OH", "length_ang": 1.686, "bond_order": 0.66, "charge": -0.85, "hydrogen_bonds_accepted": 1, "angle_from_the_leaving_atom": 115}, {"atoms": "Si2–O4", "group": "O(Si)", "length_ang": 1.709, "bond_order": 0.62, "charge": -1.03, "hydrogen_bonds_accepted": 0, "angle_from_the_leaving_atom": 99}, {"atoms": "Si2–O10", "group": "OH₂", "length_ang": 2.014, "bond_order": 0.32, "charge": -0.69, "hydrogen_bonds_accepted": 0, "angle_from_the_leaving_atom": 82}], "imaginary_modes_counted_as_real_per_cm": ["15i"]}, {"point": "saddle 2", "what": "Between the two ends of its descents, H19 moves from O9 to O8.", "unstable_mode_per_cm": "558i", "that_mode_mostly_changes": ["O9–H19", "O8–H19"], "free_energy_at_25_C_kJ_per_mol": {"ωB97M-V": 91.0, "PBE0-D3(BJ)": 90.5, "r²SCAN-D4": 84.9, "LC-ωPBE-D3(BJ)": 91.1, "ωB97M-V in C-PCM": 93.8}, "energy_without_thermal_terms_by_ωB97M-V_kJ_per_mol": 27.8, "note": "By ωB97M-V, with the thermal terms, it lies under a neighbouring minimum, and so is no barrier from that side.", "centre": "Si2", "centre's_charge": 1.89, "centre's_neighbours": [{"atoms": "Si2–O8", "group": "OH(Si), which leaves", "length_ang": 1.885, "bond_order": 0.43, "charge": -0.9, "hydrogen_bonds_accepted": 0}, {"atoms": "Si2–O1", "group": "OH", "length_ang": 1.638, "bond_order": 0.77, "charge": -0.92, "hydrogen_bonds_accepted": 0, "angle_from_the_leaving_atom": 93}, {"atoms": "Si2–O3", "group": "OH₂", "length_ang": 1.879, "bond_order": 0.4, "charge": -0.69, "hydrogen_bonds_accepted": 0, "angle_from_the_leaving_atom": 179}, {"atoms": "Si2–O4", "group": "O(Si)", "length_ang": 1.641, "bond_order": 0.69, "charge": -1.02, "hydrogen_bonds_accepted": 0, "angle_from_the_leaving_atom": 93}, {"atoms": "Si2–O10", "group": "OH", "length_ang": 1.653, "bond_order": 0.74, "charge": -0.91, "hydrogen_bonds_accepted": 0, "angle_from_the_leaving_atom": 91}], "other_changing_bonds": [{"atoms": "O8–H19", "length_ang": 1.179, "bond_order": 0.44}, {"atoms": "O9–H19", "length_ang": 1.245, "bond_order": 0.38}]}, {"point": "intermediate 2", "what": "an adduct", "molecules": "Si₃H₉O₆⁺ + 3 H₂O", "free_energy_at_25_C_kJ_per_mol": {"ωB97M-V": 93.7, "PBE0-D3(BJ)": 94.9, "r²SCAN-D4": 89.0, "LC-ωPBE-D3(BJ)": 95.7, "ωB97M-V in C-PCM": 92.1}, "energy_without_thermal_terms_by_ωB97M-V_kJ_per_mol": 22.7, "centre": "Si2", "centre's_charge": 1.89, "centre's_neighbours": [{"atoms": "Si2–O8", "group": "OH(Si), which leaves", "length_ang": 1.996, "bond_order": 0.35, "charge": -0.86, "hydrogen_bonds_accepted": 0}, {"atoms": "Si2–O1", "group": "OH", "length_ang": 1.644, "bond_order": 0.75, "charge": -0.9, "hydrogen_bonds_accepted": 0, "angle_from_the_leaving_atom": 88}, {"atoms": "Si2–O3", "group": "OH₂", "length_ang": 1.825, "bond_order": 0.44, "charge": -0.7, "hydrogen_bonds_accepted": 0, "angle_from_the_leaving_atom": 174}, {"atoms": "Si2–O4", "group": "O(Si)", "length_ang": 1.627, "bond_order": 0.72, "charge": -1.01, "hydrogen_bonds_accepted": 0, "angle_from_the_leaving_atom": 93}, {"atoms": "Si2–O10", "group": "OH", "length_ang": 1.641, "bond_order": 0.76, "charge": -0.9, "hydrogen_bonds_accepted": 0, "angle_from_the_leaving_atom": 88}]}, {"point": "saddle 3", "what": "Between the two ends of its descents, Si2–O8 breaks and H27 moves from O3 to O12.", "unstable_mode_per_cm": "116i", "that_mode_mostly_changes": ["Si2–O8"], "free_energy_at_25_C_kJ_per_mol": {"ωB97M-V": 91.1, "PBE0-D3(BJ)": 92.4, "r²SCAN-D4": 86.4, "LC-ωPBE-D3(BJ)": 94.1, "ωB97M-V in C-PCM": 89.1}, "energy_without_thermal_terms_by_ωB97M-V_kJ_per_mol": 24.6, "note": "By ωB97M-V, with the thermal terms, it lies under a neighbouring minimum, and so is no barrier from that side.", "centre": "Si2", "centre's_charge": 1.91, "centre's_neighbours": [{"atoms": "Si2–O8", "group": "OH(Si), which leaves", "length_ang": 2.176, "bond_order": 0.26, "charge": -0.87, "hydrogen_bonds_accepted": 0}, {"atoms": "Si2–O1", "group": "OH", "length_ang": 1.636, "bond_order": 0.77, "charge": -0.9, "hydrogen_bonds_accepted": 0, "angle_from_the_leaving_atom": 85}, {"atoms": "Si2–O3", "group": "OH₂", "length_ang": 1.781, "bond_order": 0.48, "charge": -0.71, "hydrogen_bonds_accepted": 0, "angle_from_the_leaving_atom": 173}, {"atoms": "Si2–O4", "group": "O(Si)", "length_ang": 1.618, "bond_order": 0.73, "charge": -1.01, "hydrogen_bonds_accepted": 0, "angle_from_the_leaving_atom": 90}, {"atoms": "Si2–O10", "group": "OH", "length_ang": 1.633, "bond_order": 0.77, "charge": -0.9, "hydrogen_bonds_accepted": 0, "angle_from_the_leaving_atom": 85}], "other_changing_bonds": [{"atoms": "O3–H27", "length_ang": 1.075, "bond_order": 0.56}, {"atoms": "O12–H27", "length_ang": 1.406, "bond_order": 0.26}]}, {"point": "the products' complex", "molecules": "Si₃H₈O₆ + H₃O⁺ + 2 H₂O", "energy_without_thermal_terms_by_ωB97M-V_kJ_per_mol": -32.0, "centre": "Si2", "centre's_charge": 1.97, "centre's_neighbours": [{"atoms": "Si2–O8", "group": "OH(Si), which leaves", "length_ang": 3.625, "bond_order": 0, "charge": -0.89, "hydrogen_bonds_accepted": 1}, {"atoms": "Si2–O1", "group": "OH", "length_ang": 1.629, "bond_order": 0.75, "charge": -0.9, "hydrogen_bonds_accepted": 1}, {"atoms": "Si2–O3", "group": "OH", "length_ang": 1.625, "bond_order": 0.78, "charge": -0.91, "hydrogen_bonds_accepted": 0}, {"atoms": "Si2–O4", "group": "O(Si)", "length_ang": 1.621, "bond_order": 0.73, "charge": -1.02, "hydrogen_bonds_accepted": 0}, {"atoms": "Si2–O11", "group": "OH", "length_ang": 1.649, "bond_order": 0.7, "charge": -0.87, "hydrogen_bonds_accepted": 1}]}], "barrier": {"range_over_the_methods_kJ_per_mol": 6.7, "that_range_as_percent_of_ωB97M-V's_barrier": 7, "by_ωB97M-V_it_runs": "from the separate reactants to intermediate 2", "its_parts_by_ωB97M-V_kJ_per_mol": {"energy_in_a_vacuum": -20.7, "the_continuum": 43.4, "zero_point_energy": 12.9, "thermal_enthalpy": -3.3, "minus_T_times_entropy": 61.5}, "the_same_rise_by_the_structures'_B3LYP-D4_kJ_per_mol": 96.6}, "rates": [{"celsius": 25, "barrier_by_ωB97M-V_kJ_per_mol": 93.7, "log10_of_the_rate_per_second_with_1_mol_per_L_of_etchant": {"ωB97M-V": -3.6, "PBE0-D3(BJ)": -3.8, "r²SCAN-D4": -2.8, "LC-ωPBE-D3(BJ)": -4.0, "ωB97M-V in C-PCM": -3.6}, "log10_of_the_dilute_rate_constant_from_the_separate_reactants_by_ωB97M-V_L_per_mol_s": -3.6}, {"celsius": 80, "barrier_by_ωB97M-V_kJ_per_mol": 104.8, "log10_of_the_rate_per_second_with_1_mol_per_L_of_etchant": {"ωB97M-V": -2.6, "PBE0-D3(BJ)": -2.8, "r²SCAN-D4": -1.9, "LC-ωPBE-D3(BJ)": -2.9, "ωB97M-V in C-PCM": -2.6}}, {"celsius": 160, "barrier_by_ωB97M-V_kJ_per_mol": 120.7, "log10_of_the_rate_per_second_with_1_mol_per_L_of_etchant": {"ωB97M-V": -1.6, "PBE0-D3(BJ)": -1.7, "r²SCAN-D4": -1.0, "LC-ωPBE-D3(BJ)": -1.8, "ωB97M-V in C-PCM": -1.6}}], "net_reaction": {"about": "That bond's reaction with the neutral reagent, between separate molecules in the continuum with no explicit water, each at 1 mol/L but for water, which is pure. Against eight measured equilibria, ωB97M-V's net reactions are 28 kJ/mol (109%) too favourable for the four in which HF replaces a borate's OH, and 6 (47%) off on average for the rest.", "smiles": "O + O[Si]1(O)O[SiH2]O[SiH2]O1 >> O[SiH2]O[SiH2]O[Si](O)(O)O", "free_energy_at_25_C_kJ_per_mol": {"ωB97M-V": 13.3, "PBE0-D3(BJ)": 10.5, "r²SCAN-D4": 8.9, "LC-ωPBE-D3(BJ)": 15.4, "CCSD(T)": 15.5, "ωB97M-V in C-PCM": 12.3}, "energy_without_thermal_terms_by_ωB97M-V_kJ_per_mol": -15.0}, "other_saddles_or_held_points": {"about": "These are the structures' own B3LYP-D4 energies, with no thermal terms, above the reactants' complex. None is on the paths above.", "list": [{"between": ["the reactants' complex", "an adduct"], "is_a_saddle": true, "energy_kJ_per_mol": 58.7, "changing_bonds_ang": ["O–H 1.17", "Si–O 2.15", "O–H 1.24"]}, {"between": ["intermediate 2", "an adduct"], "is_a_saddle": true, "energy_kJ_per_mol": 82.5, "changing_bonds_ang": ["O–H 1.96", "O–H 1.23", "O–H 1.19"]}, {"between": ["the reactants' complex", "the products' complex"], "is_a_saddle": true, "energy_kJ_per_mol": 91.7, "changing_bonds_ang": ["Si–O 2.33", "O–H 1.34", "O–H 1.10"]}]}, "starts_in_the_search": 8926, "series": ["Si(OH)₂ in a ring of O and SiH₂, in which what changes is the ring's size", "Si(OH)₂–O in the ring Si(OH)₂O(SiH₂O)₂ with each etchant"], "structures_ang": {"the separate cluster": ["O 1.630 1.634 1.408", "Si 0.317 0.715 1.139", "O -0.512 0.855 2.529", "O 0.708 -0.841 0.806", "Si 0.437 -1.855 -0.472", "O -0.431 -0.987 -1.577", "Si -1.015 0.557 -1.584", "O -0.547 1.238 -0.152", "H 2.289 1.741 0.706", "H -1.347 0.377 2.639", "H -0.353 -3.014 -0.019", "H 1.727 -2.257 -1.061", "H -0.416 1.307 -2.703", "H -2.487 0.531 -1.656"], "the reactants' complex": ["O 1.328 0.900 -0.912", "Si 1.094 0.198 0.517", "O 1.261 -1.418 0.328", "O 2.192 0.774 1.577", "Si 2.102 1.663 2.968", "O 0.492 1.929 3.227", "Si -0.879 1.475 2.438", "O -0.392 0.530 1.156", "O -0.557 1.053 -2.857", "O -1.503 -1.346 -2.360", "O 0.588 -2.747 -1.991", "O -2.462 -1.062 -0.003", "H 0.627 0.957 -1.608", "H -2.532 -1.903 0.476", "H 2.792 2.951 2.778", "H 2.664 0.884 4.085", "H -1.729 0.658 3.322", "H -1.579 2.666 1.925", "H 1.189 -2.002 1.101", "H -1.196 1.776 -2.745", "H -0.180 1.175 -3.745", "H -0.655 -1.932 -2.262", "H -1.186 -0.422 -2.611", "H 1.260 -2.621 -2.679", "H 0.952 -2.322 -1.180", "H -1.916 -1.265 -1.419", "H -1.774 -0.550 0.471"], "saddle 1": ["O 1.485 2.941 -0.133", "Si 0.492 1.649 0.032", "O -0.641 1.416 -1.171", "O -0.500 2.143 1.289", "Si -1.102 1.445 2.643", "O -0.328 -0.006 2.824", "Si 0.866 -0.708 1.929", "O 1.118 0.253 0.619", "O 1.448 -1.804 -2.033", "O 1.861 0.970 -1.715", "O -1.029 -1.065 -1.872", "O -2.245 -2.000 0.175", "H 1.303 3.658 0.494", "H -1.516 1.781 -0.957", "H -2.551 1.196 2.497", "H -0.820 2.299 3.814", "H 2.107 -0.785 2.722", "H 0.426 -2.043 1.480", "H -0.092 -1.454 -1.936", "H 1.779 -2.343 -1.295", "H 1.716 -2.271 -2.841", "H 1.662 1.398 -2.562", "H 1.774 0.006 -1.884", "H -0.906 -0.082 -1.661", "H -1.507 -1.485 -1.063", "H -1.723 -2.663 0.655", "H -3.078 -2.447 -0.049"], "intermediate 1": ["O 1.542 2.914 -0.167", "Si 0.588 1.571 -0.046", "O -0.666 1.365 -1.155", "O -0.400 2.140 1.227", "Si -1.041 1.537 2.597", "O -0.320 0.072 2.879", "Si 0.849 -0.703 2.012", "O 1.138 0.184 0.664", "O 1.430 -1.717 -2.088", "O 1.753 0.940 -1.563", "O -1.094 -1.070 -1.916", "O -2.257 -2.104 0.111", "H 1.292 3.612 0.457", "H -1.513 1.714 -0.834", "H -2.497 1.320 2.452", "H -0.759 2.438 3.734", "H 2.085 -0.794 2.814", "H 0.363 -2.043 1.626", "H -0.160 -1.445 -2.006", "H 1.779 -2.302 -1.395", "H 1.758 -2.077 -2.929", "H 1.668 1.428 -2.398", "H 1.686 -0.025 -1.784", "H -0.968 -0.090 -1.666", "H -1.553 -1.526 -1.115", "H -1.673 -2.699 0.611", "H -3.031 -2.643 -0.121"], "saddle 2": ["O -0.141 1.354 0.405", "Si -0.320 -0.219 0.825", "O -1.203 0.421 2.356", "O 0.762 -0.940 1.826", "Si 1.982 -2.022 1.917", "O 2.517 -2.234 0.368", "Si 2.039 -1.526 -1.030", "O 0.543 -0.830 -0.735", "O -0.628 0.029 -2.670", "O -1.689 -1.057 0.431", "O 0.608 2.297 -2.132", "O -3.303 1.878 1.975", "H 0.221 1.600 -0.472", "H -2.034 0.990 2.208", "H 1.491 -3.312 2.438", "H 3.069 -1.470 2.746", "H 2.999 -0.474 -1.416", "H 1.872 -2.538 -2.088", "H -0.033 -0.479 -1.702", "H -0.222 0.940 -2.704", "H -3.059 2.794 1.763", "H 0.242 3.177 -2.314", "H -1.627 -1.635 -0.343", "H 1.542 2.346 -2.394", "H -0.404 -0.423 -3.501", "H -3.813 1.573 1.206", "H -1.411 -0.241 3.035"], "intermediate 2": ["O 0.759 1.247 0.630", "Si 0.114 -0.252 0.834", "O -0.775 0.315 2.323", "O 0.988 -1.345 1.663", "Si 2.197 -2.448 1.599", "O 2.569 -2.638 0.002", "Si 2.001 -1.993 -1.388", "O 0.947 -0.774 -0.904", "O -0.062 0.851 -2.535", "O -1.343 -0.684 0.215", "O -1.963 2.337 -1.148", "O -2.331 2.176 1.624", "H 1.389 1.369 -0.095", "H -0.232 0.584 3.084", "H 1.720 -3.729 2.149", "H 3.380 -1.937 2.314", "H 3.093 -1.388 -2.170", "H 1.253 -3.005 -2.156", "H 0.554 -0.132 -1.640", "H -0.747 1.390 -2.067", "H -3.267 1.974 1.780", "H -0.529 0.410 -3.263", "H -1.360 -1.040 -0.685", "H -2.820 2.094 -1.535", "H -1.848 3.272 -1.387", "H -2.237 2.259 0.643", "H -1.450 1.084 2.113"], "saddle 3": ["O 0.787 1.235 0.597", "Si 0.092 -0.215 0.903", "O -0.784 0.384 2.333", "O 0.989 -1.318 1.676", "Si 2.173 -2.451 1.599", "O 2.544 -2.664 0.010", "Si 2.065 -2.014 -1.415", "O 0.987 -0.815 -0.988", "O -0.130 0.848 -2.592", "O -1.318 -0.677 0.221", "O -1.989 2.358 -1.091", "O -2.358 2.168 1.645", "H 1.417 1.289 -0.135", "H -0.261 0.655 3.108", "H 1.665 -3.716 2.158", "H 3.364 -1.961 2.317", "H 3.218 -1.423 -2.119", "H 1.387 -3.038 -2.232", "H 0.581 -0.198 -1.701", "H -0.791 1.375 -2.082", "H -3.285 1.927 1.804", "H -0.634 0.426 -3.305", "H -1.288 -1.057 -0.668", "H -2.851 2.172 -1.498", "H -1.819 3.290 -1.307", "H -2.267 2.262 0.661", "H -1.495 1.157 2.102"], "the products' complex": ["O 1.291 0.939 0.395", "Si 0.990 1.196 -1.185", "O 2.262 1.917 -1.893", "O -0.362 2.064 -1.393", "Si -1.995 2.207 -1.294", "O -2.544 1.417 0.030", "Si -2.305 0.933 1.580", "O -0.899 0.075 1.700", "O -0.891 -2.574 1.075", "O 1.255 -2.437 -0.404", "O 0.836 -0.295 -1.874", "O 2.886 -1.230 1.111", "H 0.528 0.641 0.958", "H 2.450 2.852 -1.726", "H -2.611 1.587 -2.482", "H -2.310 3.644 -1.185", "H -2.141 2.119 2.442", "H -3.452 0.088 1.964", "H -0.811 -3.157 1.848", "H -0.920 -0.896 1.495", "H -1.688 -2.874 0.606", "H 0.418 -2.559 0.156", "H 1.056 -1.693 -1.053", "H 1.980 -2.038 0.229", "H 0.659 -0.384 -2.824", "H 3.801 -1.207 0.788", "H 2.516 -0.334 0.934"]}, "run_times": ["search by a learned potential (OrbMol-v2) plus a model of solvation (27 atoms): 1,096 s on 32 vCPUs (AMD EPYC).", "convergence of saddles, with the descents to their ends, by B3LYP-D4 in C-PCM water, in PySCF, 7 runs (27 atoms): 352 to 1,151 s each on 8 vCPUs (AMD EPYC, Intel Xeon).", "relaxation of the lowest candidates by B3LYP-D4 in C-PCM water, in PySCF, 7 runs (14 to 27 atoms): 40 to 537 s each on 8 vCPUs (AMD EPYC, Intel Xeon).", "vibrations by B3LYP-D4 in C-PCM water, in PySCF, 7 runs (27 atoms): 498 to 669 s each on 32 vCPUs (AMD EPYC, Intel Xeon).", "search by a learned potential (OrbMol-v2) plus a model of solvation, 3 runs (13 to 17 atoms): 96 to 310 s each on 16 vCPUs (AMD EPYC, Intel Xeon).", "vibrations by B3LYP-D4 in C-PCM water, in PySCF, 2 runs (14 to 17 atoms): 163 to 214 s each on 16 vCPUs (AMD EPYC).", "relaxation of the lowest candidates by B3LYP-D4 in C-PCM water, in PySCF, 2 runs (3 to 13 atoms): 17 to 107 s each on 4 vCPUs (AMD EPYC).", "vibrations by B3LYP-D4 in C-PCM water, in PySCF, 2 runs (3 to 13 atoms): 7 to 149 s each on 4 vCPUs (AMD EPYC, Intel Xeon).", "search by a learned potential (OrbMol-v2) plus a model of solvation (3 atoms): 10 s on 4 vCPUs (AMD EPYC).", "def2-TZVPD single points in PySCF, in four functionals in SMD water, and in ωB97M-V also in C-PCM and a vacuum, 11 runs (3 to 27 atoms): 18 to 1,211 s each on 4 vCPUs (AMD EPYC, Intel Xeon)."]}